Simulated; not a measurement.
{"series": "Loss of NMe2 from Si(NMe2)ₙ(NH2)₄₋ₙ as a radical, in the gas", "what_changes": "the number of NMe2 ligands, n", "about": "These values are gathered from the members' own records, and the series may have further members that aren't given here. A pair of members is compared in the methods that have both. The methods disagree on it if two put it in opposite orders, each by more than any stated margin, and it's otherwise too close to tell if one is within that margin. Signs are counted likewise. A percentage is null where the mean size is within the margin. Agreement between methods doesn't show that they're right.", "quantities": [{"quantity": "the reaction's enthalpy at 298 K, in kJ/mol", "methods_and_checks": ["Single points, in Gaussian bases, on PBE0-D3(BJ) structures, with shared vibrational and spin–orbit terms. CCSD(T) is in a triple-zeta basis, with MP2's correction to quadruple zeta. A member may never have been made. The check that follows covers only the members that are marked as within it. On 36 measured main-group bond enthalpies (nearly all to H, halogens or alkyls, and none of them to Ga or In), ωB97M-V is off by a mean of 10 kJ/mol (3.1%), and passes the marks that were set beforehand."], "members": [{"member": "Si(NH2)3(NMe2)", "ωB97M-V": 421.5, "PBE0-D3(BJ)": 392.6, "r²SCAN-D4": 377.6, "ωB97M(2)": 424.1, "CCSD(T)": 421.4}, {"member": "Si(NH2)2(NMe2)2", "ωB97M-V": 420.2, "PBE0-D3(BJ)": 390.1, "r²SCAN-D4": 374.9, "ωB97M(2)": 421.6, "CCSD(T)": 418.9}, {"member": "Si(NH2)(NMe2)3", "ωB97M-V": 421.2, "PBE0-D3(BJ)": 390.4, "r²SCAN-D4": 373.9, "ωB97M(2)": 420.7, "CCSD(T)": 417.6}, {"member": "Si(NMe2)4", "ωB97M-V": 422.7, "PBE0-D3(BJ)": 390.5, "r²SCAN-D4": 373.0, "ωB97M(2)": 420.9, "CCSD(T)": 417.8}], "agreement": {"margin": 4.0, "all methods": {"on_each_member's_sign": {"agree": 4, "disagree": 0}, "on_each_pair's_order": {"agree": 0, "disagree": 0, "too_close_to_tell": 6}}, "PBE0-D3(BJ) against ωB97M-V": {"on_each_member's_sign": {"agree": 4, "disagree": 0}, "on_each_pair's_order": {"agree": 0, "disagree": 0, "too_close_to_tell": 6}, "mean_difference": -30.5, "mean_absolute_difference_as_percent_of_the_mean_size": 7.2, "mean_absolute_difference_in_changes_between_members_as_percent_of_their_mean_size": null}, "r²SCAN-D4 against ωB97M-V": {"on_each_member's_sign": {"agree": 4, "disagree": 0}, "on_each_pair's_order": {"agree": 0, "disagree": 0, "too_close_to_tell": 6}, "mean_difference": -46.5, "mean_absolute_difference_as_percent_of_the_mean_size": 11.0, "mean_absolute_difference_in_changes_between_members_as_percent_of_their_mean_size": null}, "ωB97M(2) against ωB97M-V": {"on_each_member's_sign": {"agree": 4, "disagree": 0}, "on_each_pair's_order": {"agree": 0, "disagree": 0, "too_close_to_tell": 6}, "mean_difference": 0.425, "mean_absolute_difference_as_percent_of_the_mean_size": 0.4, "mean_absolute_difference_in_changes_between_members_as_percent_of_their_mean_size": null}, "CCSD(T) against ωB97M-V": {"on_each_member's_sign": {"agree": 4, "disagree": 0}, "on_each_pair's_order": {"agree": 0, "disagree": 0, "too_close_to_tell": 6}, "mean_difference": -2.47, "mean_absolute_difference_as_percent_of_the_mean_size": 0.6, "mean_absolute_difference_in_changes_between_members_as_percent_of_their_mean_size": null}}}, {"quantity": "the length of the bond that breaks, in Å", "methods_and_checks": ["Relaxed in PBE0-D3(BJ), in the DFT code. On 33 measured gas-phase bond lengths, PBE0-D3(BJ) is off by a mean of 0.009 Å (0.5%), and passes the marks that were set beforehand."], "members": [{"member": "Si(NH2)3(NMe2)", "PBE0-D3(BJ)": 1.72}, {"member": "Si(NH2)2(NMe2)2", "PBE0-D3(BJ)": 1.721}, {"member": "Si(NH2)(NMe2)3", "PBE0-D3(BJ)": 1.721}, {"member": "Si(NMe2)4", "PBE0-D3(BJ)": 1.72}]}]}